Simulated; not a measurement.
{"formula": "BaCu2Ge2O7", "space_group": "Pnma", "property": "effective masses", "method": {"name": "r²SCAN without spin–orbit coupling or phonons, as the bare bands' conductivity masses, averaged over each edge's carriers at 300 K", "program": "The DFT code and BoltzTraP2 26.3.1", "known_error": "We have no test on magnets or on bands as narrow as its electrons' and holes', whose masses depend strongly on the functional, and whose real carriers often hop as small polarons."}, "notes": ["A carrier's mass is the harmonic mean over directions.", "The distance to the next band is the least at one k-point, among the states within 0.1 eV of the edge.", "The moments are held in their order, which a real crystal may have lost at 300 K. Another order, even of nearly the same energy, can halve or double a heavy mass.", "Values are capped at 50 mₑ. A heavier mass is only rough, and the interpolation's noise can make it far too light.", "Coordinates of k are in the reciprocal axes of the conventional cell.", "The remaining notes are on the crystal's structure and ground state.", "r²SCAN can choose the wrong magnetic order, or give one to a crystal that really has none."], "caution": "Some of these results are doubtful; see the notes after them.", "values": {"electron_mass_mₑ": 7.8, "electron_masses_by_direction_mₑ": {"along c": 3.0, "along a": 34, "along b": "over 50"}, "electron_density_of_states_mass_mₑ": 9.3, "effective_density_of_conduction_states_at_300_K_per_cm3": 7.1e+20, "conduction_bottom_at": "zone-boundary point k = (0, 0.5, 0.5)", "distance_to_the_next_conduction_band_of_its_spin_eV": 0.0, "hole_mass_mₑ": 10, "hole_masses_by_direction_mₑ": {"along c": 5.1, "along b": 14, "along a": 42}, "hole_density_of_states_mass_mₑ": 14, "effective_density_of_valence_states_at_300_K_per_cm3": 1.3e+21, "valence_top_at": "near k = (0.34, 0.45, 0.49)", "distance_to_the_next_valence_band_of_its_spin_eV": 0.0}, "structure": {"cell": {"a": 7.059, "b": 13.359, "c": 7.07}, "sites": [["Ba", "4c", 0.0198, 0.25, 0.0494], ["Cu", "8d", 0.2178, 0.5047, 0.7946], ["Ge", "8d", 0.0093, 0.1301, 0.5252], ["O", "4c", 0.3978, 0.25, 0.9984], ["O", "8d", 0.0791, 0.1164, 0.7596], ["O", "8d", 0.1779, 0.5469, 0.533], ["O", "8d", 0.1872, 0.1348, 0.3528]], "relaxed_in": "r²SCAN", "starting_structure": "a measured one from the Crystallography Open Database"}, "ground_state": {"method": "r²SCAN", "program": "dft", "energy_above_hull_meV_per_atom": 1, "magnetic_order": "antiferromagnetic"}, "notes_on_the_results": {"notes": ["Electrons, whose edge lies at the zone-boundary point k = (0, 0.5, 0.5): 2.95 mₑ along c, 34.0 along a and 64 along b, with a harmonic mean of 7.81. Their density-of-states mass, with all bands and valleys, is 9.30 mₑ. At the edge's own wavevector, the next band of its spin lies 0.03 eV higher. Among the states within 0.1 eV of the edge, that vertical distance falls to zero.", "HSE06 puts the conduction bottom at zone-boundary point k = (0, 0, 0.5), so the electrons' masses may differ from these.", "The gap of these bands, 1.70 eV, is well under HSE06's, 4.11, but HSE06 can overstate the gaps of such compounds, so either may be the nearer.", "The remaining notes are on the crystal's structure and ground state.", "Without a U, the gap in r²SCAN of a compound with moments on an open d shell can be several times too narrow."]}, "run_times": {"this_property": ["r²SCAN single point with band energies, 9 runs (48 atoms, 64 k-points, spin-polarised): from 61 s (bands at 2 k-points) to 4.6 min (bands at 160 k-points) on 16 vCPUs (AMD EPYC), summing to 29 min.", "BoltzTraP2, band interpolation and Boltzmann transport (48 atoms, 16 bands, 441 irreducible k-points): 5 s on 4 vCPUs (AMD EPYC).", "Together these used 7.8 vCPU-hours."]}}